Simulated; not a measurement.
{"formula": "CsCaVS4", "space_group": "P2_1/m", "property": "electric field gradients and quadrupole couplings", "method": {"name": "r²SCAN+rVV10", "program": "dft", "known_error": "In our tests on 74 crystals, 83 quadrupole couplings of various elements lay typically 10% from the measured ones, and within 25% four times in five, though small ones can be far off."}, "notes": ["The gradients are for atoms at rest. Vzz is the tensor's principal value of largest size. A coupling is the size of eQVzz/h, for the isotope's tabulated quadrupole moment Q (Stone, IAEA, INDC(NDS)-0833, 2021). A site's number counts its element's sites in the structure's order.", "The remaining notes are on the crystal's structure and ground state.", "The gap in r²SCAN+rVV10 is typically 20 to 30% too narrow, by our tests."], "caution": "Some of these results are doubtful; see the notes after them.", "structure": {"cell": {"a": 6.415, "b": 6.745, "c": 9.404, "beta": 109.28}, "sites": [["Cs", "2e", 0.2219, 0.25, 0.4329], ["Ca", "2e", 0.2744, 0.25, 0.9591], ["V", "2e", 0.7034, 0.25, 0.8297], ["S", "2e", 0.904, 0.25, 0.0595], ["S", "2e", 0.9018, 0.25, 0.686], ["S", "4f", 0.5139, 0.498, 0.2104]], "relaxed_in": "r²SCAN+rVV10", "starting_structure": "a calculated one from the Alexandria database"}, "values": {"sites": {"Cs": {"Vzz_1e21_V_per_m2": 5.07, "asymmetry": 0.81, "isotope": "133Cs", "quadrupole_coupling_size_MHz": 0.421, "highest_NQR_line_MHz": 0.084}, "Ca": {"Vzz_1e21_V_per_m2": 2.05, "asymmetry": 0.57, "isotope": "43Ca", "quadrupole_coupling_size_MHz": 2.02, "highest_NQR_line_MHz": 0.419}, "V": {"Vzz_1e21_V_per_m2": -1.39, "asymmetry": 0.62, "Vzz_axis": "towards a neighbouring S", "isotope": "51V", "quadrupole_coupling_size_MHz": 1.75, "highest_NQR_line_MHz": 0.359}, "S1": {"Vzz_1e21_V_per_m2": -0.63, "asymmetry": 0.29, "isotope": "33S", "quadrupole_coupling_size_MHz": 1.06, "highest_NQR_line_MHz": 0.539}, "S2": {"Vzz_1e21_V_per_m2": -1.07, "asymmetry": 0.69, "isotope": "33S", "quadrupole_coupling_size_MHz": 1.8, "highest_NQR_line_MHz": 0.971}, "S3": {"Vzz_1e21_V_per_m2": -1.32, "asymmetry": 0.64, "isotope": "33S", "quadrupole_coupling_size_MHz": 2.22, "highest_NQR_line_MHz": 1.18}}}, "ground_state": {"method": "r²SCAN+rVV10", "program": "dft", "energy_above_hull_meV_per_atom": 0, "magnetic_order": "none"}, "notes_on_the_results": {"notes": ["By Löwdin's projections, V's d orbitals hold 3.72 electrons, and dxy + dx²−y² − (dxz + dyz)/2 − dz² is −0.03, with z along the axis of Vzz. These counts move charge from anions to cations, so they compare only between sites with like neighbours, and to about 0.03 electron. A positive imbalance makes Vzz more positive, but uneven p orbitals, which aren't counted, often outweigh it.", "Where the asymmetry is near 1, Vzz's sign and axis say little."]}, "run_times": {"this_property": ["r²SCAN+rVV10 single point with electric field gradients (14 atoms, 96 k-points): 9 s on 16 vCPUs (AMD EPYC).", "r²SCAN+rVV10 single point (14 atoms, 96 k-points): 13 s on 16 vCPUs (AMD EPYC).", "Together these used 5.9 vCPU-minutes."]}}